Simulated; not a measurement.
{"what": "The least recoil energy that knocks AlO off a surface, as in sputtering and in the ion step of plasma atomic layer etching", "surface": "bare Al(111), then modified (added O: 3 in the cell, or 3.6 per nm²)", "kick": "It's given to the group AlO, led by its Al, with ligands that it shared with its neighbours, along the outward normal. All its atoms get the same velocity, whereas a real collision usually hits one. Of a recoil of the Al alone, only 63% would be the motion of the group as a whole, so its threshold could be quite different.", "series": "Other records change the material, its ending, the modifier, its coverage, the kicked atoms or the angle.", "method": "Born–Oppenheimer molecular dynamics in plane-wave PAW DFT, with r²SCAN in VASP, a cutoff of 400 eV and no dipole correction. It has a shifted 2×2 mesh, Gaussian smearing of 0.2 eV, whose free energy it follows, and the PAW files Al and O.", "search": "The kicked atoms are given one common velocity, and the rest start still, at 0 K. Velocity Verlet moves them on VASP's forces, with no thermostat and a time step that keeps each move under about 0.1 Å. As bonds stretch, the electrons are solved again from spin-polarised starts, and a lower state is taken. A trial near the threshold then goes back to about where that state became the lower. The energy that it still gains is added to the outward motion of the kicked atoms and their ligands. A trial ends once the leading atom has turned back, or has come clear, with whatever it carries, by 2.5 Å more than the covalent radii's sum and at least 4 Å, or by 0.8 Å less once it's over the whole slab and pulled by under 0.2 eV/Å. One that does neither in 1.6 ps or 700 steps, or that nears the slab's next image, counts as not leaving. One that is clear counts as leaving if it has energy to spare. That is its kinetic energy along the normal, less the binding that remains and the numerical drift of the total energy, of which a hot molecule, or one with atoms that weren't kicked, is charged only its rise's share. The binding comes from the slab and the fragment calculated apart, each neutral and as it stands. Kicks are tried until one that takes it off and one that doesn't lie within 6%. That assumes that a stronger kick never does less, which can fail where the atom runs into others or can take them with it. Where that seemed likely, a weaker kick was tried too.", "limits": "This is one site and one direction, and counts only the first flight. What leaves is taken to be neutral, and the electrons stay in their lowest state that was found. Their total spin is free to change, which a real flight may be too quick for, and would then cost more. There are no vibrations, which would spread the threshold, and no spin–orbit coupling, which would lower it for a heavy open-shell atom. It isn't the ion energy at which sputtering begins, since an ion passes on only part of its energy, and that has to be turned outwards.", "check_against_measurements": "Three thresholds in r²SCAN were checked against electron-beam damage. A threshold's largest part is the energy to free an atom, which was checked by 24 elements' cohesive energies, without zero-point or spin–orbit terms. In r²SCAN those are a mean of 0.36 eV (6%) off, and the differences between elements 0.51 eV (25%), of which 94% have the right sign. The three thresholds meet the marks that were set beforehand, but those differences miss theirs, of 20%, so a comparison between elemental solids is rough. Al's own cohesive energy is 3.61 eV, 6.5% over the measured one (Kittel, 2005). Its bonds to other elements weren't checked.", "slab": "Al₆₀O₃, over 83 Å². The slab was cut from the bulk crystal, with 5 atomic layers. The lowest 2 are held at the bulk's places. The modified layer is the lowest, in r²SCAN+rVV10 in our DFT code, of those that learned potentials proposed after 7,258 trial structures. A plasma leaves a layer that is less ordered, and often thicker. Its lattice is r²SCAN+rVV10's, from our DFT code. Its free atoms were relaxed in r²SCAN in VASP, to a largest force of 0.03 eV/Å.", "threshold_in_r²SCAN": {"eV": 12.2, "between_eV": [11.98, 12.33], "found": "as the middle of those two kicks, to within 1.4%", "the_Al_leaves_just_above_it_as": "AlO", "ratio_to_the_frozen_removal_energy": 1.54}, "the_kicked_atoms": {"about": "In r²SCAN, before the kick. Bonds are judged by distance, up to 1.25 times the covalent radii's sum, but none is counted between a compound's cations, and only one for an H on a non-metal. Bader's charges scatter by about 0.1 e between like atoms.", "kicked_mass_Da": 43.0, "depth_of_the_Al_under_the_highest_atom_Å": 0.61, "bonds_to_the_rest_Å": {"Al–Al": [2.75, 2.75, 2.85, 2.85, 2.93, 2.93], "Al–O": [1.82], "O–Al": [1.82, 1.83]}, "bonds_within_the_group_Å": {"Al–O": [1.82]}, "Bader_charges_e": {"the_kicked_Al": 1.35, "the_whole_group": -0.39, "mean_of_the_atoms_that_hold_it": {"Al": 0.36, "O": -1.74}}}, "frozen_removal_energy": {"about": "The energy to take the kicked atoms far away with every atom frozen, theirs and the slab's, as single points on the r²SCAN structure. The slab and the free atoms are each neutral, and each the lowest that a few starting spins led to. The other methods start from r²SCAN's electronic states, and only rVV10 has long-range dispersion. Nothing relaxes, so it's more than a desorption energy.", "eV": {"r²SCAN": 7.9, "r²SCAN+rVV10": 8.12, "PBEsol": 7.75, "RPBE": 6.44}, "the_methods": "agree that it costs energy", "spread_eV": 1.69, "spread_%_of_r²SCAN's": 21.4, "moments_in_r²SCAN_μB": {"free AlO": 1, "the slab that is left": 0.0}}, "trials_in_r²SCAN": [{"kick_eV": 11.36, "outcome": "the Al turned back", "after_fs": 235, "steps_calculated": 118, "highest_rise_of_the_group's_centre_Å": 4.83, "drift_of_the_total_energy_%_of_the_kick": 0.0}, {"kick_eV": 11.98, "outcome": "the Al turned back", "after_fs": 227, "steps_calculated": 115, "highest_rise_of_the_group's_centre_Å": 5.41, "drift_of_the_total_energy_%_of_the_kick": 0.0}, {"kick_eV": 12.33, "outcome": "AlO leaves", "after_fs": 193, "steps_calculated": 116, "highest_rise_of_the_group's_centre_Å": 6.88, "kinetic_energy_along_the_normal_eV": 0.97, "binding_that_remains_eV": 0.25, "spare_eV": 0.74, "gained_by_changes_of_spin_state_eV": 0.02, "drift_of_the_total_energy_%_of_the_kick": -0.4}, {"kick_eV": 12.7, "outcome": "AlO leaves", "after_fs": 117, "steps_calculated": 77, "highest_rise_of_the_group's_centre_Å": 5.45, "kinetic_energy_along_the_normal_eV": 2.2, "binding_that_remains_eV": 0.25, "spare_eV": 1.96, "gained_by_changes_of_spin_state_eV": 0.01, "drift_of_the_total_energy_%_of_the_kick": -0.1}, {"kick_eV": 14.2, "outcome": "AlO leaves", "after_fs": 91, "steps_calculated": 69, "highest_rise_of_the_group's_centre_Å": 5.27, "kinetic_energy_along_the_normal_eV": 5.01, "binding_that_remains_eV": 0.28, "spare_eV": 4.73, "gained_by_changes_of_spin_state_eV": 0.01, "drift_of_the_total_energy_%_of_the_kick": 0.0}], "the_slowest_flight_that_left": {"about": "In r²SCAN, after the kick of 12.33 eV. The rise, the kinetic energy and the pull are along the normal, for the centre of mass of the kicked atoms with any ligands that hung on them, less any that have broken away. Their moment is that within the PAW spheres, which hold only part of it.", "columns": ["fs", "rise_Å", "kinetic_energy_eV", "the_cell's_potential_energy_eV", "pull_back_eV_per_Å", "moment_μB"], "rows": [[7.28, 0.53, 11.41, 0.86, 2.77, 0.0], [14.6, 1.04, 9.88, 2.09, 3.23, 0.0], [22.01, 1.51, 8.27, 3.38, 3.49, 0.0], [31.16, 2.04, 6.55, 4.82, 2.99, 0.12], [40.97, 2.54, 5.23, 5.72, 2.28, 0.0], [51.33, 3.02, 4.22, 6.38, 1.98, 0.0], [63.91, 3.53, 3.25, 6.87, 1.79, 0.0], [77.68, 4.02, 2.45, 7.24, 1.46, 0.0], [93.59, 4.51, 1.84, 7.64, 1.01, 0.2], [112.84, 5.03, 1.47, 8.1, 0.49, 0.29], [133.06, 5.54, 1.31, 8.8, 0.25, 0.37], [152.97, 6.01, 1.19, 9.09, 0.27, 0.38], [175.65, 6.51, 1.05, 9.2, 0.25, 0.4]], "hardest_pull_eV_per_Å": 3.53, "at_a_rise_of_Å": 1.44, "as_AlO_comes_clear": {"angle_from_the_normal_deg": 33, "kinetic_energy_of_its_sideways_motion_eV": 0.4, "kinetic_energy_of_its_rotation_and_vibration_eV": 1.07, "kinetic_energy_of_the_slab_eV": 0.68, "largest_move_of_an_atom_of_the_slab_Å": 2.5}}, "tests_of_the_method": {"The frozen removal energy in r²SCAN on a shifted 4×4 mesh": {"eV": 7.93, "difference_eV": 0.04, "difference_%": 0.5}}, "structure": {"about": "In Å, with atoms counted from 0.", "cell": [[9.77, 0.0, 0.0], [-4.885, 8.461, 0.0], [0.0, 0.0, 24.1]], "symbols": ["Al", "Al", "Al", "Al", "Al", "Al", "Al", "Al", "Al", "Al", "Al", "Al", "Al", "Al", "Al", "Al", "Al", "Al", "Al", "Al", "Al", "Al", "Al", "Al", "Al", "Al", "Al", "Al", "Al", "Al", "Al", "Al", "Al", "Al", "Al", "Al", "Al", "Al", "Al", "Al", "Al", "Al", "Al", "Al", "Al", "Al", "Al", "Al", "Al", "Al", "Al", "Al", "Al", "Al", "Al", "Al", "Al", "Al", "Al", "Al", "O", "O", "O"], "positions": [[-1.628, 2.82, 2.0], [-1.628, 5.64, 2.0], [-4.071, 7.051, 2.0], [0.814, 1.41, 2.0], [0.814, 4.23, 2.0], [3.256, 0.0, 2.0], [3.256, 2.82, 2.0], [3.256, 5.64, 2.0], [0.814, 7.051, 2.0], [5.699, 1.41, 2.0], [5.699, 4.23, 2.0], [8.141, 0.0, 2.0], [-0.814, 1.41, 4.303], [-0.814, 4.23, 4.303], [-3.256, 5.64, 4.303], [1.628, 0.0, 4.303], [1.628, 2.82, 4.303], [-0.814, 7.051, 4.303], [4.071, 1.41, 4.303], [4.071, 4.23, 4.303], [1.628, 5.64, 4.303], [6.513, 0.0, 4.303], [6.513, 2.82, 4.303], [4.071, 7.051, 4.303], [-0.023, -0.011, 6.66], [-0.013, 2.812, 6.683], [-2.444, 4.216, 6.683], [-2.43, 7.022, 6.664], [2.432, 1.388, 6.654], [-0.007, 5.631, 6.689], [4.878, -0.019, 6.677], [4.885, 2.796, 6.66], [2.41, 4.228, 6.663], [2.428, 7.036, 6.677], [7.322, 1.404, 6.668], [4.869, 5.621, 6.654], [-4.096, 7.044, 9.003], [0.806, 1.403, 9.008], [-1.628, 2.822, 9.027], [-1.648, 5.644, 9.023], [3.258, -0.02, 9.04], [0.825, 4.216, 9.022], [0.808, 7.041, 9.05], [5.71, 1.402, 9.067], [3.262, 2.796, 9.003], [3.237, 5.633, 9.039], [8.127, 0.006, 9.067], [5.695, 4.221, 9.008], [-3.323, 5.654, 11.341], [1.573, 0.011, 11.352], [-0.77, 1.492, 11.377], [-0.825, 4.212, 11.381], [-0.93, 7.075, 11.5], [1.672, 2.77, 11.34], [1.707, 5.553, 11.499], [6.603, 0.157, 11.561], [4.078, 1.459, 11.386], [4.106, 4.189, 11.352], [4.109, 7.082, 11.385], [6.56, 2.9, 11.378], [0.005, 5.649, 12.143], [0.009, 8.486, 12.174], [7.344, -1.389, 12.174]], "held_atoms": [0, 1, 2, 3, 4, 5, 6, 7, 8, 9, 10, 11, 12, 13, 14, 15, 16, 17, 18, 19, 20, 21, 22, 23], "kicked_atoms": [55, 61], "direction_of_the_kick": [0, 0, 1], "moves_of_over_0.2_Å_by_the_end_of_the_trial_at_12.33_eV": {"Al 36": [0.01, 0.04, 0.22], "Al 37": [0.13, 0.0, 0.17], "Al 39": [0.0, 0.04, 0.2], "Al 40": [0.1, 0.0, 0.34], "Al 41": [-0.01, 0.08, 0.48], "Al 43": [-0.02, -0.02, 0.34], "Al 44": [0.04, -0.01, 0.2], "Al 48": [0.04, 0.11, 0.18], "Al 49": [0.42, 0.03, 0.53], "Al 50": [0.17, 0.18, 0.13], "Al 51": [-0.09, 0.62, 0.37], "Al 52": [0.25, -0.01, 2.49], "Al 53": [0.23, 0.1, 0.31], "Al 54": [0.04, -0.05, 0.53], "Al 55": [-2.5, -0.66, 6.58], "Al 56": [0.16, -0.09, 0.29], "Al 57": [0.16, 0.03, 0.12], "Al 58": [0.23, 0.38, 0.21], "Al 59": [0.19, 0.0, 0.12], "O 60": [0.17, 0.25, 0.78], "O 61": [0.03, -0.44, 7.39], "O 62": [0.66, -0.58, 0.24]}}, "run_times": ["r²SCAN relaxation in VASP (63 atoms): 480 s on 32 vCPUs (Intel Xeon).", "single point in VASP (r²SCAN), 7 runs (61 to 63 atoms): 97 to 729 s each on 32 vCPUs (AMD EPYC, Intel Xeon).", "single points of a free atom or molecule in VASP, in several spin states (r²SCAN), 4 runs (2 atoms): 56 to 57 s each on 16 vCPUs (AMD EPYC, Intel Xeon).", "a leg of a r²SCAN trajectory in VASP, 6 runs (63 atoms): 1,536 to 5,676 s each on 32 vCPUs (AMD EPYC, Intel Xeon).", "single points in VASP (r²SCAN, r²SCAN+rVV10, PBEsol, RPBE), 2 runs (61 to 63 atoms): 189 to 278 s each on 32 vCPUs (AMD EPYC, Intel Xeon).", "single points of a free atom or molecule in VASP, in several spin states (r²SCAN, r²SCAN+rVV10, PBEsol, RPBE) (2 atoms): 95 s on 16 vCPUs (AMD EPYC).", "r²SCAN single point in VASP, with Bader's charges by critic2 (63 atoms): 138 s on 32 vCPUs (Intel Xeon)."]}